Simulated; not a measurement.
{"formula": "In3(PO4)2", "space_group": "I-43d", "property": "point defect", "of": {"defect": "Cl on O's site", "site": ["O", "48e", 0.0376, 0.3812, 0.1263]}, "method": {"name": "r²SCAN supercell at one k-point, searched from several starting structures in PBEsol, relaxed in VASP, given its energies by single points in our DFT code, corrected for its size, and set against HSE06's band edges", "program": "VASP 6.6.1 for the supercells' structures, with our DFT code for their energies, our DFT code for the band edges and the permittivity, and pydefect 0.10.1 for the correction", "known_error": "Twenty donors' levels were 0.15 eV from measured ones on average, but the seven deeper than 0.1 eV were 0.4 off and the worst 1.4; formation energies were 0.5 eV off for Schottky and Frenkel pairs, nearly all in halides, and a like calculation of neutral oxygen vacancies was 0.8 eV off. All those tests but the oxygen vacancies' had VASP's energies for the supercells, and not our DFT code's. The cells weren't relaxed again in our DFT code, which would usually change the energies only slightly."}, "notes": ["Charges from +1 to −1 were calculated, in a supercell of 52 atoms whose images lie 9.7 Å apart. There, at one mean-value k-point, away from Γ, VASP relaxed twelve defect structures with PBEsol, and then, with r²SCAN, the best at each charge that the defect held. A relaxation stops, often at its first step in the second functional, once it is predicted to gain under 4 meV more in the first or 8 meV in the second, and that gain is counted. One that runs out of steps may have up to 50 meV left. The size correction (after Kumagai and Oba) uses a static permittivity of 24. Of two sites it is on the one that is lowest at a charge of +1, by 0.52 eV in PBEsol. Its other charges were started only there, and on another site its levels may differ.", "The remaining notes are on the crystal's structure and ground state.", "The gap in r²SCAN is typically 20 to 30% too narrow, by our tests."], "structure": {"cell": {"a": 11.165}, "sites": [["In", "24d", 0.2558, 0, 0.25], ["P", "16c", 0.0452, 0.0452, 0.0452], ["O", "16c", 0.214, 0.214, 0.214], ["O", "48e", 0.0376, 0.3812, 0.1263]], "relaxed_in": "r²SCAN", "starting_structure": "a measured one from the Crystallography Open Database"}, "values": {"host_band_gap_eV": 4.48, "stable_charges": [1, -1], "transition_levels": [{"charges": "+1/-1", "above_valence_band_eV": 2.91, "below_conduction_band_eV": 1.57}], "formation_energy_with_fermi_level_at_valence_band_top_eV": {"+1": -0.65, "-1": 5.16}, "formation_energy_with_fermi_level_in_mid_gap_eV": 1.59, "growth_for_these_energies": {"favours_the_defect": "most", "chemical_potentials_from_elements_at_0_K_eV": {"Cl": -1.84, "O": -3.19}, "in_equilibrium_with": ["solid InP from the Materials Project", "solid InPO₄ from the Materials Project", "solid In₇Cl₉ from the Materials Project"]}}, "ground_state": {"method": "r²SCAN", "program": "our DFT code", "energy_above_hull_meV_per_atom": 0, "magnetic_order": "none"}, "notes_on_the_results": {"notes": ["Aligned by the mean electrostatic potential, HSE06's valence-band top lies 0.44 eV below r²SCAN's, and its conduction-band bottom 0.28 eV above r²SCAN's, whose gap is 3.76 eV with the supercell's settings. Unless it is said below, a deep level stays put while those edges move, so its depth changes by that edge's shift.", "The formation energies and levels are from single points in our DFT code with r²SCAN, at the same k-point, on the structures that VASP relaxed: the perfect cell's and the defect's at charges of +1, 0 and −1, and also as the trapped electron distorts it. The elements' energies are our DFT code's too, as the chemical potentials are. The structures, the spins, the orbitals that decide which states count and the relaxation that follows a capture are VASP's. So are r²SCAN's own gap and band edges above.", "The level (+1/−1) takes more than one electron at once (negative U), and there the charge 0 lies 0.48 eV higher with its electron self-trapped (and its self-interaction taken out).", "At a charge of +1, it has 1 P at 2.05 Å, where O had 1 P at 1.53 Å, and lies 0.7 Å off the site, and one In atom has moved 0.7 Å away from the defect's site. At a charge of −1, it has 2 In at 2.64 to 2.97 Å, 8 O at 2.82 to 3.17 Å and 2 P at 3.07 to 3.11 Å, where O had 1 P at 1.53 Å, 2 In at 2.10 to 3.03 Å and 2 O at 2.50 to 2.88 Å, and lies 2.0 Å off the site, and one O atom has moved 0.8 Å away from the defect's site.", "The following capture's numbers are only for information, and aren't settled, since one of its two states is never stable. At a charge of 0 the defect can capture a hole from the valence-band top, which frees 3.38 eV. The atoms then move, by 4.9 amu^½ Å in mass-weighted distance, and give 1.11 eV to phonons, so the emission peaks at 2.28 eV. Of that relaxation, 0.47 eV is the correction for the cell's size, mostly for the ions' polarisation beyond it. The motion and its forces are only those within the cell. By the forces that set off that motion, the phonons' mean energy is 59 meV, and so the Huang–Rhys factor is 19. That makes the band 0.60 eV wide at half its height in the cold, and 0.67 eV at 300 K. The two states' parabolas cross 1.2 eV up, which is the classical barrier to capture without light. Any error in HSE06's gap passes into these energies. This capture is at the level (+1/0), 3.38 eV above the valence-band top and 1.10 eV below the conduction-band bottom. That isn't among the levels above, since the state at a charge of 0 misses being stable by 0.48 eV where it comes nearest. In that state the electron traps itself. It is shared by two In that were already bonded, and hold 34% and 30% of its orbital. Their bond lengthens from 2.66 to 2.78 Å. The first In's 3 bonds to O, of 2.11 to 2.33 Å, lengthen by between 0.09 and 0.13 Å.", "With the Fermi level at the valence-band top, the formation energy is 2.73 eV at a charge of 0. By these runs that charge is never stable.", "Cl₂ and O₂ are taken as no richer than at 1000 K and 1 bar, and all else is at 0 K. With the Fermi level less than 0.65 eV above the valence-band top its energy is below zero, so it would form until it had pushed the Fermi level back. The supercell's shape and volume were held, and the strain around this Cl reaches its images, so the formation energies may be too high or too low.", "At a charge of −1 it has moved so far that it is really an interstitial beside a vacancy. Only the nearest neighbours are listed, so longer bonds may be left out. HSE06 often makes so wide a gap too narrow, by a few tenths of an eV or, in the widest, by over 2 eV, so levels may lie further from one edge or both than is given, and one just inside the true gap may be missed. The edges' error also passes into the formation energies of charged states, and of those with a shallow or localised carrier."]}, "run_times": {"this_property": ["Our DFT code, r²SCAN single point, 6 runs (52 atoms): from 9 s (1 k-point) to 27 s (3×3×3 k-mesh) on 4 vCPUs, summing to 96 s.", "Our DFT code, HSE06 single point with band energies (52 atoms, 2×2×2 k-mesh, bands at 1 k-point): 2.1 min on 16 vCPUs (AMD EPYC).", "Our DFT code, r²SCAN single point with band energies (52 atoms, 3×3×3 k-mesh, bands at 4 k-points): 16 s on 16 vCPUs (AMD EPYC).", "Our DFT code, r²SCAN single point with band energies, 2 runs (52 atoms, 3×3×3 k-mesh, bands at 11 k-points): 43 to 47 s each on 4 vCPUs (Intel Xeon).", "Our DFT code, r²SCAN DFPT Γ-point phonons, permittivity and Born charges with their ground state (52 atoms, 3×3×3 k-mesh, further k-points of its own for the field's response): 2.8 min on 16 vCPUs (AMD EPYC).", "pydefect, finite-size charge corrections, 24 runs: 2 to 3 s each on 4 vCPUs (AMD EPYC), summing to 52 s.", "Its runs, timed or not, include those on the perfect crystal, and any on an element, but not those behind its hull of competing phases."]}}